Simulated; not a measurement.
{"formula": "Ba5CaTe6", "space_group": "C2/m", "property": "Bader charges", "method": {"name": "r²SCAN+rVV10, with Bader's analysis of the density", "program": "our DFT code", "known_error": "In our tests on over 100 crystals, our DFT code's and VASP's mean charges of an element differed by 0.01 e in the median, and by about 0.3 e at most, in perchlorates, where our DFT code's match a calculation with all the electrons."}, "notes": ["A Bader charge is not an oxidation state: in a salt it's usually smaller, and in an alloy it also counts how the atoms share the space.", "Our own script averages the atoms' charges, and gives any maximum of the density on a bond between two like atoms of a non-metal or metalloid to those atoms.", "The values leave out spin–orbit coupling.", "The remaining notes are on the crystal's structure and ground state.", "The gap in r²SCAN+rVV10 is typically 20 to 30% too narrow, by our tests.", "With spin–orbit coupling a gap in r²SCAN+rVV10 is usually too narrow, so it needn't be nearer the real one than the gap without."], "values": {"mean_charges_e": {"Ba": 1.41, "Ca": 1.51, "Te": -1.42}, "mean_basin_volumes_Å3": {"Ba": 29.4, "Ca": 16.2, "Te": 55.3}}, "structure": {"cell": {"a": 8.469, "b": 14.666, "c": 8.464, "beta": 109.54}, "sites": [["Ba", "2a", 0, 0, 0], ["Ba", "4g", 0, 0.3306, 0], ["Ba", "4h", 0, 0.1658, 0.5], ["Ca", "2d", 0, 0.5, 0.5], ["Te", "4i", 0.2625, 0, 0.7427], ["Te", "8j", 0.2396, 0.3404, 0.7407]], "relaxed_in": "r²SCAN+rVV10", "starting_structure": "a calculated one from the Alexandria database"}, "ground_state": {"method": "r²SCAN+rVV10", "program": "our DFT code", "energy_above_hull_meV_per_atom": 24, "magnetic_order": "none"}, "run_times": {"this_property": ["Our DFT code, r²SCAN+rVV10 single point with Bader charges (12 atoms, 100 k-points): 18 s on 16 vCPUs (AMD EPYC)."]}}